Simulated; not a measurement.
{"property": "capture of carriers at a defect's level", "host": "monoclinic ZrO₂", "formula": "ZrO2", "space_group": "P2_1/c", "defect": "Os on a site of Zr", "symbol": "Os_Zr", "level": "(-3/-4)", "method": "Every value is calculated by DFT, and not measured, in our plane-wave PAW DFT code. Each is under its method's name: the screened hybrid HSE06; DD-r²SCAN, which is r²SCAN with a share of 1/ε∞ = 0.206 of unscreened exact exchange; the middle-range hybrid HISS; or plain r²SCAN, whose gap is too narrow. The cell has 144 sites, on r²SCAN's lattice, with one mean-value k-point and smooth cutoffs centred on 510 eV (HSE06 and HISS) and 540 eV (DD-r²SCAN and r²SCAN). Each charge's start came from a search of many sites, shapes and spins in r²SCAN and HSE06. HSE06 relaxed those starts. To find two states that a downhill path joins, one charge's structure is then given the other charge and relaxed. Each method relaxed both states at those spins, and followed each along the line through the minima, with closed shells kept unpolarised. Lower electronic states were searched for at both minima's structures, and not at the other points. The points take a looser SCF tolerance than the default, which moved a test's energy by under 0.2 meV. Where the carrier leaves its orbital on the defect, the difference of the two curves is extended as a straight line. Levels have Kumagai and Oba's correction (Phys. Rev. B 89, 195205), and count from that method's own band edges. The ions beyond the cell are added, as a second vibration that a point charge displaces, to the relaxation energies, Huang–Rhys factors, light, barriers and cross-sections. Cross-sections follow Alkauskas, Yan and Van de Walle (Phys. Rev. B 90, 075202), on each method's anharmonic curves. All take HSE06's electron–phonon coupling with the bands within 26 meV of the edge, uncorrected for the cell's charge, and a point charge's Sommerfeld factor at HSE06's harmonic mean mass. That analysis is by our own code. There is no spin–orbit coupling, dispersion term, vibrational entropy or narrowing of the gap by vibrations.", "lab_check": {"result": "This kind missed most of the marks that were set before it was compared with measurements. Only its levels passed. The figures are HSE06's, mostly for Si, Ge and GaN, and no gate oxide or silicon nitride was checked.", "levels": "Passed in HSE06 and DD-r²SCAN, and missed in the other two. 55 of 57 were found, and missed by 0.13 eV on average (10% of the gap), and by up to 0.67. DD-r²SCAN's missed by 0.13, HISS's by 0.18 and r²SCAN's by 0.28. Differences within a host missed by 0.14 eV, which is 90% of their mean size, though those over 0.2 eV had the right sign in 93% of pairs. The only three in oxides (Ga₂O₃ and ZnO) were all about 0.4 eV too shallow (34 to 71% of their depth). HSE06's gaps of GaN and AlN are 8% too narrow, and the other hybrids' 5 to 16% too wide. Oxides' gaps may be further off.", "relaxation_energies": "Missed. 20 were too large by 0.17 eV on average (53% of the measured mean), as an offset and not a factor, and the other hybrids' were larger still. In GaN about 0.07 eV of that comes from how the measured ones are defined. Changes within a host were good to 28%, and those over 0.1 eV had the right sign in 96% of pairs. Ten phonon energies were 37% too low, largely as they leave out the ions beyond the cell.", "light": "Missed. All 16 energies were too low, by 0.45 eV on average (17%; DD-r²SCAN's missed by 12% and HISS's by 11%) and by up to 1.3 in ZnO, though changes over 0.2 eV within a host all had the right sign. Ten widths in GaN were within 11% on average, but their order was unreliable.", "cross_sections": "Missed badly. 30 of 44 got a value. The 16 that release under three times their relaxation energy were off by a median factor of 10, and by up to 10⁵. The other 14 were off by a median factor of about 6,000, and by up to 10¹⁰ or more, nearly all too low, as were all 7 at attractive centres.", "barriers": "Missed. The cross-sections' own had a value for only 11, which missed by 0.02 eV on average, or as much as their size. Of the 16 classical barriers on the curves, 8 were under 0.1 eV, and the rest were 0.12 to 2.3 eV. So a high barrier or a small cross-section here doesn't show that the real capture is slow."}, "known_error": "A random sample, of 69 levels of 25 defects, was repeated in HSE06 in a cell about twice as large, at one k-point. In gaps over 2 eV the levels moved by 0.3% of the gap on average, the relaxation energies by 1.5% of their mean and the barriers by 5% of theirs. In narrower gaps those were 1.3%, 7% and 27%, the last mostly in a few cases. Cross-sections typically moved under twofold, but at worst by over 10⁵ (in Ge). By the later, fuller set of those repeats, about one in nine distances between the minima, and one in seven Huang–Rhys factors, moved by 10% or more. Searching 26 crossings in all coordinates changed their barriers by about 20% of their mean, and lowered 5 by over 0.1 eV. In a small cell, VASP's HSE06 repeated 172 sums of the two relaxation energies to 0.3% of their mean in the wider gaps, and to 0.5% in the narrower. In one more it ended in another electronic state, and was 55% higher. A barrier that rests on an extended curve is rough. Searching 47 defects again, with three times the random moves, found a state that was over 0.1 eV lower at 5 of their 154 stable charges (3%), all in oxides.", "definitions": "Q is the mass-weighted distance along the straight line from the higher charge's minimum (x = 0) to the lower's (x = 1). A charge's relaxation energy is its energy at the other's structure above its own minimum. Its phonon energy is from the cell's curvature along Q about that minimum, and its Huang–Rhys factor counts the phonons in its relaxation. A barrier on the curves is the least classical energy at which the two states meet, with the carrier at its band's edge. Tunnelling or a crossing off the line can make a real activation energy far lower, and a repulsive centre's field adds to it. Marcus's is (released − λ)²/4λ, for the mean relaxation energy λ, where the two are within twofold. A capture is inverted if it releases more than the final charge's relaxation energy. Light's energies are vertical ones, between the level and that band's edge. They're given where they lie in the gap and both charges keep the carrier on the defect, and don't show that it glows. A width is at half height, for a Gaussian. It takes one vibration along the line for all those in the cell, and so is narrower than they would give wherever soft and stiff ones both take part. A cross-section is for direct capture by many phonons alone, into one final structure, and is the coefficient over √(3kT/m), with the density-of-states mass. It leaves out capture through excited or hydrogen-like states, other vibrations, Auger capture and light, so a real one can be far larger. The carrier is taken to be in its band, though many oxides trap holes by themselves. A host's atom between the sites, with an empty site beside it, has sometimes just swung aside by about 1 Å, with its bonds whole. A small v is a vacancy.", "notes_with_values_in_HSE06_unless_they_name_another_method": ["In this host HSE06 traps a hole with no defect, about 0.18 eV from its band's edge. So a defect binds one only by as much as its level is deeper than that.", "Some of these results are doubtful; see the notes after them."], "band_gap_eV": {"HSE06": 5.29, "DD-r²SCAN": 6.01, "HISS": 6.14, "r²SCAN": 4.15}, "level_above_valence_band_eV": {"HSE06": 4.15, "DD-r²SCAN": 4.59, "HISS": 4.95, "r²SCAN": 3.33}, "distance_between_the_minima_u½Å": {"HSE06": 1.97, "DD-r²SCAN": 2.01, "HISS": 2.1, "r²SCAN": 1.82}, "longest_move_of_an_atom_Å": {"HSE06": 0.14, "DD-r²SCAN": 0.14, "HISS": 0.14, "r²SCAN": 0.13}, "part_of_each_relaxation_energy_from_ions_beyond_the_cell_eV": 0.27, "states": [{"charge": -3, "net_spin_μB": 1, "structure_in_HSE06": "One O lies between the sites, with 3 Zr at 2.04 to 2.42 Å and 3 O at 2.43 to 2.54 Å. One O lies between the sites, with 4 Zr at 2.11 to 2.33 Å and 5 O at 2.45 to 2.73 Å. One Os lies 0.56 Å from a 7-fold site of Zr, with 4 O at 1.97 to 2.15 Å and 2 Zr at 2.71 to 2.76 Å. A 3-fold site of O is empty, 1.20 Å from the O, 1.27 Å from the O and 4.26 Å from the Os. A 3-fold site of O is empty, 3.99 Å from the O, 1.73 Å from the O and 1.60 Å from the Os. The two empty sites are 2.80 Å apart.", "relaxation_energy_eV": {"HSE06": 0.9, "DD-r²SCAN": 0.93, "HISS": 0.99, "r²SCAN": 0.81}, "phonon_energy_meV": {"HSE06": 36, "DD-r²SCAN": 36, "HISS": 36, "r²SCAN": 36}, "Huang_Rhys_factor": {"HSE06": 21.0, "DD-r²SCAN": 21.0, "HISS": 23.0, "r²SCAN": 18.0}}, {"charge": -4, "net_spin_μB": 0, "structure_in_HSE06": "One O lies between the sites, with 3 Zr at 2.04 to 2.37 Å and 4 O at 2.42 to 2.65 Å. One O lies between the sites, with 4 Zr at 2.12 to 2.26 Å and 5 O at 2.44 to 2.71 Å. A 3-fold site of O is empty, 1.25 Å from the O, 1.23 Å from the O and 4.19 Å from the Os. A 3-fold site of O is empty, 4.04 Å from the O, 1.79 Å from the O and 1.55 Å from the Os. The two empty sites are 2.80 Å apart.", "relaxation_energy_eV": {"HSE06": 0.89, "DD-r²SCAN": 0.92, "HISS": 0.98, "r²SCAN": 0.78}, "phonon_energy_meV": {"HSE06": 38, "DD-r²SCAN": 38, "HISS": 38, "r²SCAN": 37}, "Huang_Rhys_factor": {"HSE06": 19.0, "DD-r²SCAN": 20.0, "HISS": 22.0, "r²SCAN": 17.0}}], "electron_capture": {"reaction": "Os_Zr(-3) + e⁻ → Os_Zr(-4)", "centre": "repulsive", "energy_released_eV": {"HSE06": 1.14, "DD-r²SCAN": 1.42, "HISS": 1.19, "r²SCAN": 0.82}, "barrier_on_the_curves_eV": {"HSE06": 0.02, "DD-r²SCAN": 0.07, "HISS": 0.01, "r²SCAN": 0.0}, "Marcus's_barrier_eV": {"HSE06": 0.02, "DD-r²SCAN": 0.07, "HISS": 0.01, "r²SCAN": 0.0}, "emitted_light_eV": {"HSE06": 0.26, "DD-r²SCAN": 0.5, "HISS": 0.2}, "absorbed_light_that_frees_the_carrier_eV": {"HSE06": 2.04, "DD-r²SCAN": 2.34, "HISS": 2.17, "r²SCAN": 1.63}, "doubts_on_the_cross_section": "A point charge overstates the repulsion of so heavy or weakly screened a carrier.", "direct_multiphonon_cross_section_at_300_K_cm²": {"HSE06": 3.9e-20, "DD-r²SCAN": 1.2e-20, "HISS": 5.1e-20, "r²SCAN": 5.3e-20}, "its_range_among_the_hybrids_in_decades": 0.6, "in_HSE06": {"coupling_eV_per_u½Å": 0.02, "coupling_taken_at": "Os_Zr(-4)", "Sommerfeld_factor_at_300_K": 9.5e-06, "coefficient_at_300_K_cm³_per_s": 2.6e-13, "cross_section_cm²": {"150 K": 1.1e-21, "450 K": 2e-19}, "its_activation_energy_near_300_K_eV": 0.12}}, "hole_capture": {"reaction": "Os_Zr(-4) + h⁺ → Os_Zr(-3)", "centre": "attractive", "energy_released_eV": {"HSE06": 4.15, "DD-r²SCAN": 4.59, "HISS": 4.95, "r²SCAN": 3.33}, "barrier_rests_on_an_extended_curve_in": "HSE06 and DD-r²SCAN", "barrier_on_the_curves_eV": {"HSE06": "over 2.5", "DD-r²SCAN": "over 2.5", "HISS": "over 2.5"}, "Marcus's_barrier_eV": {"HSE06": "over 2.5", "DD-r²SCAN": "over 2.5", "HISS": "over 2.5", "r²SCAN": 2.02}, "emitted_light_eV": {"HSE06": 3.25, "DD-r²SCAN": 3.67, "HISS": 3.96, "r²SCAN": 2.52}, "its_width_at_0_K_eV": {"HSE06": 0.51, "DD-r²SCAN": 0.52, "HISS": 0.53, "r²SCAN": 0.49}, "absorbed_light_that_frees_the_carrier_eV": {"HSE06": 5.03, "DD-r²SCAN": 5.51, "HISS": 5.93, "r²SCAN": 4.11}, "doubts_on_the_cross_section": "In HSE06 the capture releases over three times its relaxation energy, where one vibration gives far too little, and other routes usually take over. The coupling along the line is very weak, as it is where symmetry forbids it, so other vibrations, or a band just past the edge, may carry the capture. An attractive centre often captures much faster through its hydrogen-like states.", "direct_multiphonon_cross_section_at_300_K_cm²": {"HSE06": "under 1e-24", "DD-r²SCAN": "under 1e-24", "HISS": "under 1e-24", "r²SCAN": "under 1e-24"}, "in_HSE06": {"coupling_eV_per_u½Å": 0.0009, "coupling_taken_at": "Os_Zr(-3)", "Sommerfeld_factor_at_300_K": 52.0}}, "agreement_between_methods": {"the_level_lies": {"in the gap's upper half": "HSE06, DD-r²SCAN, HISS and r²SCAN"}, "the_lower_barrier_on_the_curves_is": {"the electron's": "HSE06, DD-r²SCAN, HISS and r²SCAN"}, "the_electron's_capture_is": {"inverted": "HSE06, DD-r²SCAN, HISS and r²SCAN"}, "the_hole's_capture_is": {"inverted": "HSE06, DD-r²SCAN, HISS and r²SCAN"}, "range_of_λ_among_the_hybrids_as_percent_of_its_mean": 10}, "atoms_in_HSE06": {"orbital_that_takes_the_carrier": "By Löwdin's projections at x = 0.5 and one k-point, which can make like atoms differ, it has 70% on Os1 (mostly d), and 2% on the half of the atoms that is furthest from the defect.", "bonds_and_near_distances_that_change_most_Å_from_-3_to_-4": ["Zr3–Os1 2.761 → 2.590", "O9–Zr3 2.485 → 2.627", "Zr6–O5 2.278 → 2.179", "Zr1–O10 2.523 → 2.599", "O4–Os1 2.024 → 2.100", "Zr2–O2 2.327 → 2.260"], "columns": "atom | place at x = 0, in Å from the defect's middle | move to x = 1, in Å | moments at x = 0 and 1, in μB | Bader charges likewise", "nearest_atoms": ["Os1 | 0.22 0.85 2.73 | 0.04 -0.03 -0.07 | 0.82 0.00 | 0.82 0.48", "O1 | 0.43 -0.98 -2.35 | 0.01 0.00 -0.05 | 0.00 0.00 | -1.31 -1.31", "O2 | -0.36 0.28 -0.41 | -0.01 -0.02 -0.05 | 0.00 0.00 | -1.37 -1.37", "Zr1 | -1.81 1.28 0.98 | 0.04 -0.01 0.03 | -0.03 0.00 | 2.55 2.50", "Zr2 | -1.40 -1.44 -1.59 | 0.02 0.01 0.01 | 0.00 0.00 | 2.71 2.70", "Zr3 | 0.81 -1.01 0.78 | -0.04 0.06 0.07 | -0.02 0.00 | 2.53 2.41", "Zr4 | 1.11 0.94 -2.01 | 0.00 -0.01 0.00 | 0.00 0.00 | 2.70 2.70", "O3 | -1.34 2.05 2.90 | -0.03 -0.04 0.03 | 0.06 0.00 | -1.25 -1.26", "O4 | -0.72 -0.52 3.87 | -0.03 0.00 0.05 | 0.05 0.00 | -1.27 -1.28", "O5 | 2.00 -0.10 2.32 | 0.14 0.00 -0.01 | 0.04 0.00 | -1.33 -1.33", "O6 | 1.40 2.50 2.01 | 0.02 0.03 0.01 | 0.01 0.00 | -1.33 -1.33", "Zr5 | 1.56 -1.12 -4.49 | -0.01 0.00 0.00 | 0.00 0.00 | 2.72 2.71", "O7 | 0.61 0.65 -4.15 | 0.01 0.01 -0.01 | 0.00 0.00 | -1.32 -1.32", "O8 | 2.33 -0.08 -0.34 | -0.01 0.00 -0.01 | 0.00 0.00 | -1.39 -1.40", "O9 | 1.93 -2.76 -0.58 | 0.03 -0.03 -0.02 | 0.00 0.00 | -1.38 -1.38", "Zr6 | 3.04 1.46 1.02 | -0.04 -0.02 0.01 | 0.01 0.00 | 2.71 2.69", "O10 | -3.23 2.53 -0.69 | -0.02 0.02 -0.02 | 0.00 0.00 | -1.39 -1.38"]}, "curves_in_HSE06": {"columns": "x | Q in u½Å | the cell's energy in eV above its own minimum, of Os_Zr(-3) | of Os_Zr(-4). Brackets mark a point that the curve leaves out, as one charge's electrons are changing their state there or before it, and a dash one that wasn't obtained.", "points": ["-2.20 | -4.32 | 2.579 | (4.559)", "-1.58 | -3.11 | 1.385 | (3.372)", "-1.01 | -1.99 | 0.589 | 2.243", "-0.48 | -0.94 | 0.134 | 1.285", "0.00 | 0.00 | 0.000 | 0.616", "0.25 | 0.49 | 0.038 | 0.354", "0.50 | 0.98 | 0.155 | 0.161", "0.75 | 1.48 | 0.351 | 0.041", "1.00 | 1.97 | 0.631 | 0.000", "1.46 | 2.88 | 1.375 | 0.149", "1.93 | 3.79 | 2.420 | 0.612", "2.38 | 4.69 | 3.775 | 1.411", "2.86 | 5.62 | (5.513) | 2.610"]}, "host_crystal": {"primitive_cell_Å": ["5.1534 0.0000 -0.0098", "0.0000 5.2249 0.0000", "-0.8617 0.0000 5.2606"], "supercell_matrix": [[-1, -2, -1], [1, -2, 1], [-2, 1, 1]], "nearest_image_Å": 12.5, "means_over_directions_in_r²SCAN": {"optical_permittivity": 4.86, "static_permittivity": 20.1, "mean_longitudinal_optical_phonon_meV": 87}, "masses_of_one_band_and_valley_in_HSE06": {"electron": {"density_of_states": 3.1, "harmonic_mean": 1.4}, "hole": {"density_of_states": 3.3, "harmonic_mean": 2.6}}}, "notes_on_the_results": {"notes_with_values_in_HSE06_unless_they_name_another_method": ["This Os_Zr(-3) lies 0.27 eV above the lowest that was found at that charge, and so is metastable. The level between the two charges' lowest states is at 4.41 eV from the valence band's edge.", "Os_Zr(-3) is never the lowest charge (a negative U), by at least 0.17 eV: -2 and -4 are equal at 4.59 eV from the valence band's edge."]}, "run_times": ["HSE06 relaxation and search for lower electronic states in our DFT code, 4 runs (144 atoms): 26 to 37 s each on one H100.", "HSE06 in our DFT code: both charges' relaxations, the points of both curves, and the searches for lower electronic states (144 atoms): 197 s on one H100.", "HSE06 relaxation of the perfect supercell, and band edges in the primitive cell, in our DFT code (144 atoms): 16 s on one H200.", "HSE06 electron–phonon couplings with the band edges in our DFT code (144 atoms): 140 s on one H100.", "DD-r²SCAN in our DFT code: both charges' relaxations, the points of both curves, and the searches for lower electronic states (144 atoms): 257 s on one H100.", "DD-r²SCAN relaxation of the perfect supercell, and band edges in the primitive cell, in our DFT code (144 atoms): 24 s on one H200.", "HISS in our DFT code: both charges' relaxations, the points of both curves, and the searches for lower electronic states (144 atoms): 325 s on one H100.", "HISS relaxation of the perfect supercell, and band edges in the primitive cell, in our DFT code (144 atoms): 33 s on one H200.", "r²SCAN in our DFT code: both charges' relaxations, the points of both curves, and the searches for lower electronic states (144 atoms): 1,371 s on 32 vCPUs (AMD EPYC 9755).", "r²SCAN relaxation of the perfect supercell, and band edges in the primitive cell, in our DFT code (144 atoms): 12 s on 32 vCPUs (AMD EPYC)."]}